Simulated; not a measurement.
{"formula": "La2Ir2Si2C", "space_group": "C2/m", "property": "Bader charges", "method": {"name": "r²SCAN, with Bader's analysis of the density", "program": "our DFT code", "known_error": "In our tests on over 100 crystals, our DFT code's and VASP's mean charges of an element differed by 0.01 e in the median, and by about 0.3 e at most, in perchlorates, where our DFT code's match a calculation with all the electrons."}, "notes": ["A Bader charge is not an oxidation state: in a salt it's usually smaller, and in an alloy it also counts how the atoms share the space.", "Our own script averages the atoms' charges, and gives any maximum of the density on a bond between two like atoms of a non-metal or metalloid to those atoms.", "Electrons between the atoms, as in an electride, count as an atom's unless the density has a maximum there.", "The values leave out spin–orbit coupling."], "structure": {"cell": {"a": 11.37, "b": 4.105, "c": 7.222, "beta": 127.3}, "sites": [["La", "4i", 0.4339, 0, 0.6869], ["Ir", "4i", 0.1907, 0, 0.0728], ["Si", "4i", 0.1803, 0, 0.7284], ["C", "2a", 0, 0, 0]], "relaxed_in": "r²SCAN", "starting_structure": "a calculated one from the Alexandria database"}, "values": {"mean_charges_e": {"La": 1.54, "Ir": -1.19, "Si": 0.15, "C": -0.99}, "mean_basin_volumes_Å3": {"La": 21.4, "Ir": 22.3, "Si": 17.4, "C": 11.8}}, "ground_state": {"method": "r²SCAN", "program": "our DFT code", "energy_above_hull_meV_per_atom": 80, "magnetic_order": "none"}, "run_times": {"this_property": ["Our DFT code, r²SCAN single point with Bader charges (7 atoms, 672 k-points): 11 s on 16 vCPUs (AMD EPYC)."]}}